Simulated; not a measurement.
{"formula": "V3Te4", "space_group": "C2/m", "property": "magnetic ground state among collinear orders", "method": {"name": "r²SCAN", "program": "dft", "known_error": "On metals of V to Ni other than oxides and halides in our tests, it told rightly whether a magnet has a net moment or is an antiferromagnet in 82 of 96, made strong magnets' net moments 14% too large on average, and gave moments to 13 of 22 that have no magnetic order. Its competing phases and elements may have used one too. Put on one zero, their energies agreed within 0.13 meV per atom in nine of ten, but about one magnetic run in fifty ended in another state."}, "notes": ["The moments are spins alone, and a site's is that within a sphere whose radius is about 0.4 of its atom's shortest bond.", "A label such as V1 counts that element's sites, in the structure's order.", "The values with spin–orbit coupling rest on a further run, with no atom moved and the spins started along c. All the others leave it out.", "The polarisation is averaged over about 0.1 eV.", "Moments that are too large can reverse the polarisation's sign, as they do in iron.", "In our tests r²SCAN made most magnetic metals' net moments too large, a few by over half. A weak moment can be several times too large, and even a large one may not be real.", "r²SCAN's large moments on V made several metals' volumes over 5% too large in our tests."], "caution": "Some of these results are doubtful; see the notes after them.", "structure": {"cell": {"a": 14.035, "b": 3.998, "c": 6.931, "beta": 118.02}, "sites": [["V", "2a", 0, 0, 0], ["V", "4i", 0.2571, 0, 0.2873], ["Te", "4i", 0.1134, 0, 0.4518], ["Te", "4i", 0.3647, 0, 0.0253]], "relaxed_in": "r²SCAN", "starting_structure": "a measured one from the Crystallography Open Database"}, "values": {"magnetic_order": "ferromagnetic", "kind_of_order_is_decided_in_this_method": false, "net_moment_μB_per_formula_unit": 7.01, "magnetisation_T": 0.48, "site_moments_μB": {"V1": 2.31, "V2": 2.25, "Te1": -0.15, "Te2": -0.14}, "spin_polarisation_at_fermi_level_percent": 98, "with_spin_orbit": {"sizes_of_spin_moments_μB": {"V": 2.27, "Te": 0.14}, "net_spin_moment_μB_per_formula_unit": 7.06}, "without_it_on_the_same_k_points": {"sizes_of_spin_moments_μB": {"V": 2.27, "Te": 0.15}, "net_spin_moment_μB_per_formula_unit": 7.01}, "list_of_orders": [{"order": "parallel spins", "energy_meV_per_magnetic_atom": 0}, {"order": "spins opposed in none of the V1–V2 pairs at 3.20 Å, 1/4 of the V2–V2 pairs at 3.64 Å and none at 6.03 Å", "energy_meV_per_magnetic_atom": 15.4}, {"order": "spins opposed in none of the V1–V2 pairs at 3.20 Å, half of the V2–V2 pairs at 3.64 Å and all at 6.03 Å", "energy_meV_per_magnetic_atom": 19.2}, {"order": "spins opposed in all of the V1–V2 pairs at 3.20 Å, none of the V2–V2 pairs at 3.64 Å and none at 6.03 Å", "energy_meV_per_magnetic_atom": 32}]}, "ground_state": {"method": "r²SCAN", "program": "dft", "energy_above_hull_meV_per_atom": 0}, "notes_on_the_results": {"notes": ["By their coarse meshes of k-points, the list's energies can be several meV off.", "Its volume ends 10% larger and its cell's b ends 8% longer than in the measured structure from which it began, which is beyond the usual error.", "Learned potentials relaxed some other structures of this formula and put them higher, and DFT didn't calculate them, so one may still be lower.", "The magnetic order is undecided, since the lowest states are too close to rank with confidence. One of them has opposed spins and no net moment, and the values are for another.", "This is the lowest state found from 20 collinear starts. The list's distances and energies, per V, are from rougher runs with fewer k-points, on the structure relaxed from parallel spins. With the two compared states relaxed and with the full k-points, the best other state of short period (spins opposed in none of the V1–V2 pairs at 3.20 Å, half of V2–V2 at 3.64 Å and all at 6.03 Å) lies 1.0 meV per V higher. An order that turns over less often, as with two layers up and two down, or unevenly, as with one spin in four, lies closer to parallel spins, at +0.8 meV per V with the full k-points, but isn't counted as the best other state. The list leaves out further states, from +24 up.", "The best other state, which lay at +19.2 meV per V in the rougher runs, has relaxed into a structure that differs from the ground state's by a strain of up to 2.6% and shifts of up to 0.08 Å. A start with parallel spins that is relaxed from there reaches no clearly lower form."]}}